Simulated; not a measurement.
{"material": "amorphous Fe₇₃Si₁₇Nb₁₀", "nominal_atomic_percent": {"Fe": 73.0, "Nb": 10.0, "Si": 17.0}, "how_its_cells_were_made": "The learned potential PET-OMat-S 1.0 cooled 4 melts of about 100 atoms (starting temperature 1800 to 1900 K) at 19 to 62 K/ps, with its pressure corrected to DFT's, to 45% of their starting temperature, and then to 300 K in a few ps. VASP, in r²SCAN at one k-point, with collinear spin from a ferromagnetic start, then relaxed each glass's atoms and volume at 0 K. So fast a quench leaves more disorder than a real glass has, and the composition may really crystallise or unmix.", "cell": "Number 2 of 4. One cell's values scatter about the glass's.", "atoms_in_the_cell": {"Fe": 73, "Nb": 10, "Si": 17}, "structure": {"method": "A learned potential's quench, relaxed in r²SCAN by VASP.", "cubic_cell_side_angstrom": 10.779, "positions_angstrom": {"Fe": [[10.75, 10.24, 3.75], [3.4, 6.25, 2.77], [3.35, 3.08, 7.77], [6.71, 6.44, 10.59], [4.25, 8.03, 9.05], [5.04, 2.44, 3.9], [1.32, 3.52, 6.3], [4.97, 5.02, 0.96], [6.99, 5.18, 8.17], [1.82, 8.39, 3.47], [8.06, 9.38, 10.15], [9.48, 6.35, 0.73], [4.46, 0.12, 4.48], [0.31, 4.43, 0.04], [8.84, 4.66, 10.04], [6.5, 3.73, 10.21], [4.48, 8.94, 6.6], [0.94, 6.01, 4.07], [2.08, 4.96, 8.9], [4.84, 0.57, 2.11], [9.83, 2.23, 7.12], [3.59, 9.13, 1.97], [2.9, 7.02, 5.29], [6.5, 7.89, 8.46], [2.88, 0.98, 0.83], [10.32, 8.57, 10.45], [5.05, 6.65, 6.91], [1.81, 2.71, 10.08], [5.57, 1.15, 10.62], [9.42, 5.71, 3.0], [0.64, 9.16, 8.12], [3.58, 9.9, 10.49], [0.71, 5.77, 6.68], [2.91, 9.86, 8.21], [5.76, 2.49, 8.17], [5.45, 4.74, 3.29], [8.59, 7.02, 9.19], [6.02, 9.21, 3.03], [7.49, 3.07, 3.61], [8.19, 2.38, 0.62], [3.15, 4.57, 4.5], [6.64, 9.54, 5.49], [9.91, 7.57, 7.3], [9.2, 5.03, 7.23], [7.48, 6.97, 6.45], [8.7, 0.97, 5.08], [8.29, 9.32, 7.7], [9.0, 8.78, 5.32], [7.65, 7.38, 3.79], [7.98, 8.1, 1.48], [10.16, 2.1, 9.91], [0.45, 1.36, 5.03], [2.99, 2.0, 5.22], [0.53, 8.08, 5.44], [10.1, 8.02, 2.99], [1.17, 0.07, 10.11], [2.33, 7.45, 7.59], [10.2, 10.45, 6.45], [7.43, 4.96, 1.66], [6.05, 1.47, 5.84], [7.3, 0.14, 1.36], [3.87, 7.16, 0.45], [1.94, 8.2, 9.97], [4.14, 3.16, 10.34], [1.23, 9.7, 1.45], [9.04, 1.4, 2.83], [3.56, 1.17, 9.22], [5.44, 6.79, 4.6], [7.78, 0.87, 9.59], [7.7, 3.21, 6.32], [8.32, 9.81, 3.35], [0.98, 4.57, 2.25], [0.18, 6.41, 9.23]], "Nb": [[9.84, 3.71, 4.77], [1.31, 1.22, 7.72], [0.49, 1.72, 1.64], [2.14, 9.97, 5.67], [3.31, 3.12, 2.17], [5.73, 10.39, 8.4], [1.19, 6.95, 1.34], [5.77, 9.04, 0.4], [4.61, 5.4, 9.08], [5.37, 4.14, 5.96]], "Si": [[9.59, 6.42, 5.22], [0.11, 3.89, 8.47], [2.35, 0.45, 3.22], [6.71, 0.69, 3.69], [4.09, 8.64, 4.22], [9.65, 10.23, 1.33], [5.94, 2.85, 1.61], [9.86, 10.76, 8.9], [9.56, 3.73, 1.87], [1.4, 3.08, 3.88], [4.0, 0.8, 6.88], [3.09, 5.24, 6.83], [7.49, 5.16, 4.73], [8.13, 3.01, 8.63], [2.67, 4.97, 0.44], [7.78, 0.86, 7.23], [5.8, 6.93, 2.12]]}}, "density": {"method": "The volume that VASP's r²SCAN gave after the learned potential's quench.", "known_error": "Against 31 measured amorphous metals it was 3% high on average, and its root-mean-square error in a change was 9%.", "g_per_cm3": 7.27}}